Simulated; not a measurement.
{"formula": "Y3Fe2Ge7", "space_group": "Cmmm", "property": "Bader charges", "method": {"name": "r²SCAN, with Bader's analysis of the density", "program": "our DFT code", "known_error": "In our tests on over 100 crystals, our DFT code's and VASP's mean charges of an element differed by 0.01 e in the median, and by about 0.3 e at most, in perchlorates, where our DFT code's match a calculation with all the electrons."}, "notes": ["Sites are numbered by element in the order of the structure's list, and are given only where an element's atoms differ by 0.05 e or more.", "A Bader charge is not an oxidation state: in a salt it's usually smaller, and in an alloy it also counts how the atoms share the space.", "Our own script averages the atoms' charges, and gives any maximum of the density on a bond between two like atoms of a non-metal or metalloid to those atoms.", "Electrons between the atoms, as in an electride, count as an atom's unless the density has a maximum there.", "The remaining notes are on the crystal's structure and ground state.", "r²SCAN puts the magnetic metals Cr, Fe and Co too low in energy beside many of their compounds, so one that has been made can seem unstable, most of all where that element is among its competing phases.", "r²SCAN can give a metal moments that are too large, or that the real one lacks, and can choose the wrong order."], "values": {"mean_charges_e": {"Y": 1.67, "Fe": -0.28, "Ge": -0.64}, "charges_of_unlike_sites_e": {"Ge1": -0.63, "Ge2": -0.99, "Ge3": -0.45, "Ge4": -0.46}, "mean_basin_volumes_Å3": {"Y": 15.5, "Fe": 13.8, "Ge": 21.2}}, "structure": {"cell": {"a": 4.212, "b": 25.172, "c": 4.199}, "sites": [["Y", "2a", 0, 0, 0], ["Y", "4j", 0, 0.3155, 0.5], ["Fe", "4i", 0, 0.1276, 0], ["Ge", "2c", 0.5, 0, 0.5], ["Ge", "4i", 0, 0.2195, 0], ["Ge", "4i", 0, 0.4102, 0], ["Ge", "4j", 0, 0.0893, 0.5]], "relaxed_in": "r²SCAN", "starting_structure": "a calculated one from the Alexandria database"}, "ground_state": {"method": "r²SCAN", "program": "our DFT code", "energy_above_hull_meV_per_atom": 60, "magnetic_order": "antiferromagnetic"}, "run_times": {"this_property": ["Our DFT code, r²SCAN single point with Bader charges (24 atoms, 240 k-points, spin-polarised): 83 s on 16 vCPUs (AMD EPYC)."]}}